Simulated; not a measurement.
{"formula": "MgSiO3", "space_group": "R-3", "property": "the elastic constants, and the bulk, shear and Young's moduli, in a hybrid", "method": {"name": "small strains in a hybrid, starting from the crystal as relaxed in HSEsol", "program": "dft", "run_in": "HSEsol", "as_run": ["The DFT code strained the relaxed crystal in HSEsol. Its stresses are corrected for a coarse k-mesh by runs of r²SCAN."], "in_general": "The crystal is strained slightly along each independent direction, in the hybrid that relaxed it and its own magnetic order. Each cell's atoms are relaxed on a coarse k-mesh, and r²SCAN's change of stress on a fine one corrects for that, except in a magnetic or correlated insulator, or where a strain nearly closes r²SCAN's gap. The moduli are Hill's means at 0 K. The DFT code relaxes the crystal and each strained cell's atoms, and gives the stresses. Our own scripts combine them and fit the constants."}, "notes": ["The DFT code strained the relaxed crystal in HSEsol. Its stresses are corrected for a coarse k-mesh by runs of r²SCAN."], "values": {"bulk_modulus_in_GPa": 220, "shear_modulus_in_GPa": 138, "Young's_modulus_in_GPa": 342}, "structure": {"cell": {"a": 4.7, "c": 13.474}, "sites": [["Mg", "6c", 0, 0, 0.1402], ["Si", "6c", 0, 0, 0.3419], ["O", "18f", 0.0115, 0.3811, 0.9264]], "relaxed_in": "HSEsol", "starting_structure": "a calculated one from the Materials Project"}, "notes_on_the_results": {"notes": ["Elastic constants in GPa (atoms relaxed under strains of about 1%, x along a and y in the plane of a and b): C₁₁ = 480, C₁₂ = 161, C₁₃ = 86.8, C₃₃ = 383, C₄₄ = 112, C₁₄ = 17.6, C₁₅ = 27.7.", "A polycrystal, by Hill's mean: bulk modulus 220 GPa, shear modulus 138 GPa, Young's modulus 342 GPa, Poisson's ratio 0.24.", "Held at the hybrid's lattice and not its own, and with its atoms relaxed, r²SCAN gives a bulk modulus of 231 GPa and a shear modulus of 142 GPa."]}, "run_times": {"this_calculation": ["r²SCAN relaxation in a fixed cell for the elastic constants (10 atoms, 6×6×6 k-mesh, 5 steps): 8 s on 4 vCPUs (Intel Xeon).", "r²SCAN relaxation in a fixed cell for the elastic constants, 4 runs (10 atoms, 6×6×6 k-mesh): from 7 s to 12 s (both of those: 4 steps) on 16 vCPUs, summing to 36 s.", "HSEsol relaxation in a fixed cell for the elastic constants, 4 runs (10 atoms, 50 k-points): from 33 s (4 steps) to 69 s (3 steps) on 16 vCPUs, summing to 3.7 min.", "r²SCAN single point for the elastic constants, 8 runs (10 atoms): from 5 s (50 k-points) to 9 s (6×6×6 k-mesh) on 4 vCPUs (Intel Xeon), summing to 56 s.", "Together these used 73 vCPU-minutes."]}}